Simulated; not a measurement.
{"formula": "Hf4GaC2P", "space_group": "P-6m2", "property": "relaxed structure and formation energy", "method": {"name": "r²SCAN", "program": "dft", "known_error": "On alloys and other crystals with few anions or none in our tests, it missed measured formation enthalpies by 0.05 eV per atom and volumes by 1.5% on average. Its competing phases and elements may have used any of our builds. Put on one zero, their energies agreed within 0.13 meV per atom in nine of ten, but about one magnetic run in fifty ended in another state."}, "notes": ["A learned potential took the relaxation's first steps, and DFT finished it. No distortion of lower symmetry was looked for, except any that an order of spins or orbitals brings, so the crystal may be unstable against one.", "The values with spin–orbit coupling rest on a further run, with no atom moved. All the others leave it out.", "The hull is built from a list of measured and predicted phases of these elements, in the same method. Most of those were relaxed by a learned potential and then loosely by DFT, which in a few left the potential's cell as it was.", "In our tests the cohesive energies of 22 transition metals missed by 0.4 eV per atom on average, and a compound carries its elements' errors in proportion.", "The states at the Fermi level are averaged over about 0.1 eV.", "A label such as Hf1 counts that element's sites, in the structure's order.", "Our list of phases has no other structure of this formula, so none was compared."], "values": {"formation_energy_eV_per_atom": -1.027, "energy_above_hull_meV_per_atom": 48, "cohesive_energy_eV_per_atom": 6.89, "band_gap_eV": 0.0, "states_at_fermi_level_per_eV_per_atom": 0.31, "unenhanced_sommerfeld_coefficient_mJ_per_K2_per_mol_of_atoms": 0.74, "density_g_per_cm3": 11.09, "volume_Å3_per_atom": 15.69, "magnetic_order": "none", "formation_energy_with_spin_orbit_eV_per_atom": -1.027, "band_gap_with_spin_orbit_eV": 0.0, "states_at_fermi_level_with_spin_orbit_per_eV_per_atom": 0.32, "dimensions_of_bonding": 3, "is_polar": false, "nearest_neighbours_Å": {"Hf–C": 2.29, "Hf–P": 2.62, "Hf–Ga": 2.91}, "neighbours": {"Hf1": "3 C at 2.32 Å, 3 P at 2.62 Å and 10 Hf (3 at 3.17, 6 at 3.36 and 1 at 3.52 Å) [HfC₃P₃ octahedron, angles 80 to 94°]", "Hf2": "3 C at 2.29 Å, 3 Ga at 2.91 Å and 9 Hf (3 at 3.17 and 6 at 3.36 Å)", "Ga": "6 Hf at 2.91 Å [distorted trigonal prism]", "C": "6 Hf (3 at 2.29 and 3 at 2.32 Å)", "P": "6 Hf at 2.62 Å"}, "shortest_distances_of_other_pairs_Å": {"Ga–Ga": 3.36}, "lowest_mixture_of_other_formulas": [{"formula": "Hf3GaC2", "space_group": "P6_3/mmc", "share_of_atoms": 0.75, "formation_energy_eV_per_atom": -0.954, "structure_is_from": "Alexandria"}, {"formula": "HfP", "space_group": "P6_3/mmc", "share_of_atoms": 0.25, "formation_energy_eV_per_atom": -1.437, "structure_is_from": "the Materials Project"}], "energy_above_that_mixture_meV_per_atom": 48}, "structure": {"cell": {"a": 3.356, "c": 12.87}, "sites": [["Hf", "2g", 0, 0, 0.3631], ["Hf", "2h", "1/3", "2/3", 0.1685], ["Ga", "1a", 0, 0, 0], ["C", "2i", "2/3", "1/3", 0.2638], ["P", "1d", "1/3", "2/3", 0.5]], "relaxed_in": "r²SCAN", "before_relaxation": {"source": "a calculated one from the Open Quantum Materials Database", "space_group": "P-6m2", "cell": {"a": 3.352, "c": 13.007}, "sites": [["Hf", "2g", 0, 0, 0.3624], ["Hf", "2h", "1/3", "2/3", 0.1701], ["Ga", "1a", 0, 0, 0], ["C", "2i", "2/3", "1/3", 0.2639], ["P", "1d", "1/3", "2/3", 0.5]]}}, "notes_on_the_results": {"notes": ["Through its 3 C and 3 P, Hf1 shares a face with 1 Hf, edges with 9 Hf, and corners with 9 Hf (Hf–C/P–Hf 137 to 179°). Through its 3 C, Hf2 shares edges with 3 Hf, and corners with 9 Hf (Hf–C–Hf 94 to 179°). That count leaves out Ga.", "The formation energy is relative to hcp Hf, α-Ga, graphite and black P (measured enthalpies usually start from red P or else from white P, which lies higher).", "No lower state came from starting with parallel spins."]}, "run_times": {"relaxation_and_ground_state": ["The learned potential PET-MAD, first guess at the structure, which DFT may not use (8 atoms): 10 s on 4 vCPUs (AMD EPYC).", "r²SCAN single point, 5 runs (8 atoms): from 11 s (363 k-points, light settings) to 25 s (900 k-points) on 4 vCPUs (AMD EPYC), summing to 89 s.", "r²SCAN relaxation (8 atoms, 363 k-points, 6 steps): 22 s on 4 vCPUs (AMD EPYC).", "r²SCAN single point with band energies (8 atoms, 432 k-points, bands at 150 k-points): 29 s on 4 vCPUs (AMD EPYC).", "r²SCAN single point with density of states (8 atoms, 243 k-points, 1,944-point k-mesh for the density of states): 23 s on 4 vCPUs (AMD EPYC).", "r²SCAN+SOC single point with density of states (8 atoms, 243 k-points, 1,944-point k-mesh for the density of states): 23 s on 16 vCPUs (AMD EPYC).", "Together these used 18 vCPU-minutes."]}}